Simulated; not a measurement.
{"series": "Responses to fields and strains: GaN with 12 Sc on cation sites, in a cell of 48 formula units, stress-free", "what_changes": "the dopants' arrangement", "about": "These values are gathered from the members' own records, and the series may have further members that aren't given here. A pair of members is compared in the methods that have both. The methods disagree on it if two put it in opposite orders, each by more than any stated margin, and it's otherwise too close to tell if one is within that margin. Signs are counted likewise. A percentage is null where the mean size is within the margin. Agreement between methods doesn't show that they're right.", "quantities": [{"quantity": "the wurtzite phase's static permittivity along c", "methods_and_checks": ["DFT, for one domain at 0 K, from structures that the learned potential PET-MAD proposed. Each functional has its own relaxations. Against measurements, the static permittivity of stress-free cells in r²SCAN+rVV10 had errors of +0 to +1% (2 values) in GaN."], "members": [{"member": "in quasi-random arrangement 1", "r²SCAN+rVV10": 12.5, "r²SCAN": 12.57, "PBEsol": 13.21, "LDA": 12.82, "HSE06": 12.13}, {"member": "in quasi-random arrangement 2", "r²SCAN+rVV10": 12.38, "r²SCAN": 12.45, "PBEsol": 13.08, "LDA": 12.68, "HSE06": 12.02}, {"member": "in quasi-random arrangement 3", "r²SCAN+rVV10": 12.32, "r²SCAN": 12.38, "PBEsol": 13.02, "LDA": 12.61, "HSE06": 11.96}, {"member": "in quasi-random arrangement 4", "r²SCAN+rVV10": 12.29, "r²SCAN": 12.37, "PBEsol": 12.99, "LDA": 12.58, "HSE06": 11.95}, {"member": "filling adjacent basal planes in turn", "r²SCAN+rVV10": 11.38, "r²SCAN": 11.46, "PBEsol": 12.19, "LDA": 11.82, "HSE06": 11.07}, {"member": "confined to every second basal plane", "r²SCAN+rVV10": 11.84, "r²SCAN": 11.92, "PBEsol": 12.59, "LDA": 12.2, "HSE06": 11.52}, {"member": "filling whole columns along c", "r²SCAN+rVV10": 12.12, "r²SCAN": 12.21, "PBEsol": 12.83, "LDA": 12.43, "HSE06": 11.79}], "agreement": {"margin": 0.05, "all methods": {"on_each_member's_sign": {"agree": 7, "disagree": 0}, "on_each_pair's_order": {"agree": 20, "disagree": 0, "too_close_to_tell": 1}}, "r²SCAN against r²SCAN+rVV10": {"on_each_member's_sign": {"agree": 7, "disagree": 0}, "on_each_pair's_order": {"agree": 20, "disagree": 0, "too_close_to_tell": 1}, "mean_difference": 0.0757, "mean_absolute_difference_as_percent_of_the_mean_size": 0.6, "mean_absolute_difference_in_changes_between_members_as_percent_of_their_mean_size": 2.6}, "PBEsol against r²SCAN+rVV10": {"on_each_member's_sign": {"agree": 7, "disagree": 0}, "on_each_pair's_order": {"agree": 20, "disagree": 0, "too_close_to_tell": 1}, "mean_difference": 0.726, "mean_absolute_difference_as_percent_of_the_mean_size": 6.0, "mean_absolute_difference_in_changes_between_members_as_percent_of_their_mean_size": 9.5}, "LDA against r²SCAN+rVV10": {"on_each_member's_sign": {"agree": 7, "disagree": 0}, "on_each_pair's_order": {"agree": 20, "disagree": 0, "too_close_to_tell": 1}, "mean_difference": 0.33, "mean_absolute_difference_as_percent_of_the_mean_size": 2.7, "mean_absolute_difference_in_changes_between_members_as_percent_of_their_mean_size": 13.1}, "HSE06 against r²SCAN+rVV10": {"on_each_member's_sign": {"agree": 7, "disagree": 0}, "on_each_pair's_order": {"agree": 20, "disagree": 0, "too_close_to_tell": 1}, "mean_difference": -0.341, "mean_absolute_difference_as_percent_of_the_mean_size": 2.8, "mean_absolute_difference_in_changes_between_members_as_percent_of_their_mean_size": 6.2}}}, {"quantity": "the wurtzite phase's e33, in C/m²", "methods_and_checks": ["DFT, for one domain at 0 K, from structures that the learned potential PET-MAD proposed. Each functional has its own relaxations. This quantity wasn't checked against measurements in GaN."], "members": [{"member": "in quasi-random arrangement 1", "r²SCAN+rVV10": 1.52, "r²SCAN": 1.43, "PBEsol": 1.48, "LDA": 1.58, "HSE06": 1.45}, {"member": "in quasi-random arrangement 2", "r²SCAN+rVV10": 1.48, "r²SCAN": 1.39, "PBEsol": 1.44, "LDA": 1.53, "HSE06": 1.42}, {"member": "in quasi-random arrangement 3", "r²SCAN+rVV10": 1.45, "r²SCAN": 1.36, "PBEsol": 1.4, "LDA": 1.5, "HSE06": 1.39}, {"member": "in quasi-random arrangement 4", "r²SCAN+rVV10": 1.41, "r²SCAN": 1.32, "PBEsol": 1.36, "LDA": 1.45, "HSE06": 1.35}, {"member": "filling adjacent basal planes in turn", "r²SCAN+rVV10": 0.82, "r²SCAN": 0.75, "PBEsol": 0.79, "LDA": 0.85, "HSE06": 0.8}, {"member": "confined to every second basal plane", "r²SCAN+rVV10": 1.19, "r²SCAN": 1.11, "PBEsol": 1.15, "LDA": 1.22, "HSE06": 1.15}, {"member": "filling whole columns along c", "r²SCAN+rVV10": 1.4, "r²SCAN": 1.32, "PBEsol": 1.36, "LDA": 1.44, "HSE06": 1.35}], "agreement": {"margin": 0.015, "all methods": {"on_each_member's_sign": {"agree": 7, "disagree": 0}, "on_each_pair's_order": {"agree": 20, "disagree": 0, "too_close_to_tell": 1}}, "r²SCAN against r²SCAN+rVV10": {"on_each_member's_sign": {"agree": 7, "disagree": 0}, "on_each_pair's_order": {"agree": 20, "disagree": 0, "too_close_to_tell": 1}, "mean_difference": -0.0843, "mean_absolute_difference_as_percent_of_the_mean_size": 6.4, "mean_absolute_difference_in_changes_between_members_as_percent_of_their_mean_size": 3.3}, "PBEsol against r²SCAN+rVV10": {"on_each_member's_sign": {"agree": 7, "disagree": 0}, "on_each_pair's_order": {"agree": 20, "disagree": 0, "too_close_to_tell": 1}, "mean_difference": -0.0414, "mean_absolute_difference_as_percent_of_the_mean_size": 3.1, "mean_absolute_difference_in_changes_between_members_as_percent_of_their_mean_size": 2.9}, "LDA against r²SCAN+rVV10": {"on_each_member's_sign": {"agree": 7, "disagree": 0}, "on_each_pair's_order": {"agree": 20, "disagree": 0, "too_close_to_tell": 1}, "mean_difference": 0.0429, "mean_absolute_difference_as_percent_of_the_mean_size": 3.2, "mean_absolute_difference_in_changes_between_members_as_percent_of_their_mean_size": 5.1}, "HSE06 against r²SCAN+rVV10": {"on_each_member's_sign": {"agree": 7, "disagree": 0}, "on_each_pair's_order": {"agree": 20, "disagree": 0, "too_close_to_tell": 1}, "mean_difference": -0.0514, "mean_absolute_difference_as_percent_of_the_mean_size": 3.9, "mean_absolute_difference_in_changes_between_members_as_percent_of_their_mean_size": 7.3}}}, {"quantity": "the wurtzite phase's d33 with its plane clamped, in pm/V", "methods_and_checks": ["DFT, for one domain at 0 K, from structures that the learned potential PET-MAD proposed. Each functional has its own relaxations. This quantity wasn't checked against measurements in GaN."], "members": [{"member": "in quasi-random arrangement 1", "r²SCAN+rVV10": 5.64, "r²SCAN": 5.3, "PBEsol": 5.78, "LDA": 5.87, "HSE06": 5.33}, {"member": "in quasi-random arrangement 2", "r²SCAN+rVV10": 5.45, "r²SCAN": 5.13, "PBEsol": 5.58, "LDA": 5.65, "HSE06": 5.16}, {"member": "in quasi-random arrangement 3", "r²SCAN+rVV10": 5.43, "r²SCAN": 5.09, "PBEsol": 5.5, "LDA": 5.59, "HSE06": 5.13}, {"member": "in quasi-random arrangement 4", "r²SCAN+rVV10": 5.14, "r²SCAN": 4.82, "PBEsol": 5.2, "LDA": 5.25, "HSE06": 4.86}, {"member": "filling adjacent basal planes in turn", "r²SCAN+rVV10": 2.54, "r²SCAN": 2.35, "PBEsol": 2.6, "LDA": 2.62, "HSE06": 2.48}, {"member": "confined to every second basal plane", "r²SCAN+rVV10": 4.07, "r²SCAN": 3.82, "PBEsol": 4.15, "LDA": 4.17, "HSE06": 3.92}, {"member": "filling whole columns along c", "r²SCAN+rVV10": 4.89, "r²SCAN": 4.64, "PBEsol": 5.01, "LDA": 5.02, "HSE06": 4.69}], "agreement": {"margin": 0.05, "all methods": {"on_each_member's_sign": {"agree": 7, "disagree": 0}, "on_each_pair's_order": {"agree": 20, "disagree": 0, "too_close_to_tell": 1}}, "r²SCAN against r²SCAN+rVV10": {"on_each_member's_sign": {"agree": 7, "disagree": 0}, "on_each_pair's_order": {"agree": 20, "disagree": 0, "too_close_to_tell": 1}, "mean_difference": -0.287, "mean_absolute_difference_as_percent_of_the_mean_size": 6.1, "mean_absolute_difference_in_changes_between_members_as_percent_of_their_mean_size": 5.6}, "PBEsol against r²SCAN+rVV10": {"on_each_member's_sign": {"agree": 7, "disagree": 0}, "on_each_pair's_order": {"agree": 20, "disagree": 0, "too_close_to_tell": 1}, "mean_difference": 0.0943, "mean_absolute_difference_as_percent_of_the_mean_size": 2.0, "mean_absolute_difference_in_changes_between_members_as_percent_of_their_mean_size": 3.4}, "LDA against r²SCAN+rVV10": {"on_each_member's_sign": {"agree": 7, "disagree": 0}, "on_each_pair's_order": {"agree": 20, "disagree": 0, "too_close_to_tell": 1}, "mean_difference": 0.144, "mean_absolute_difference_as_percent_of_the_mean_size": 3.0, "mean_absolute_difference_in_changes_between_members_as_percent_of_their_mean_size": 5.6}, "HSE06 against r²SCAN+rVV10": {"on_each_member's_sign": {"agree": 7, "disagree": 0}, "on_each_pair's_order": {"agree": 20, "disagree": 0, "too_close_to_tell": 1}, "mean_difference": -0.227, "mean_absolute_difference_as_percent_of_the_mean_size": 4.8, "mean_absolute_difference_in_changes_between_members_as_percent_of_their_mean_size": 9.0}}}, {"quantity": "the wurtzite phase's thickness coupling kt², in %", "methods_and_checks": ["DFT, for one domain at 0 K, from structures that the learned potential PET-MAD proposed. Each functional has its own relaxations. This quantity wasn't checked against measurements in GaN."], "members": [{"member": "in quasi-random arrangement 1", "r²SCAN+rVV10": 7.2, "r²SCAN": 6.4, "PBEsol": 6.8, "LDA": 7.5, "HSE06": 6.7}, {"member": "in quasi-random arrangement 2", "r²SCAN+rVV10": 6.8, "r²SCAN": 6.1, "PBEsol": 6.5, "LDA": 7.2, "HSE06": 6.4}, {"member": "in quasi-random arrangement 3", "r²SCAN+rVV10": 6.7, "r²SCAN": 5.9, "PBEsol": 6.3, "LDA": 7.0, "HSE06": 6.3}, {"member": "in quasi-random arrangement 4", "r²SCAN+rVV10": 6.2, "r²SCAN": 5.5, "PBEsol": 5.8, "LDA": 6.4, "HSE06": 5.9}, {"member": "filling adjacent basal planes in turn", "r²SCAN+rVV10": 2.0, "r²SCAN": 1.7, "PBEsol": 1.9, "LDA": 2.1, "HSE06": 2.0}, {"member": "confined to every second basal plane", "r²SCAN+rVV10": 4.4, "r²SCAN": 3.9, "PBEsol": 4.1, "LDA": 4.5, "HSE06": 4.2}, {"member": "filling whole columns along c", "r²SCAN+rVV10": 6.0, "r²SCAN": 5.4, "PBEsol": 5.6, "LDA": 6.2, "HSE06": 5.7}], "agreement": {"margin": 0.15, "all methods": {"on_each_member's_sign": {"agree": 7, "disagree": 0}, "on_each_pair's_order": {"agree": 19, "disagree": 0, "too_close_to_tell": 2}}, "r²SCAN against r²SCAN+rVV10": {"on_each_member's_sign": {"agree": 7, "disagree": 0}, "on_each_pair's_order": {"agree": 19, "disagree": 0, "too_close_to_tell": 2}, "mean_difference": -0.629, "mean_absolute_difference_as_percent_of_the_mean_size": 11.2, "mean_absolute_difference_in_changes_between_members_as_percent_of_their_mean_size": 10.4}, "PBEsol against r²SCAN+rVV10": {"on_each_member's_sign": {"agree": 7, "disagree": 0}, "on_each_pair's_order": {"agree": 20, "disagree": 0, "too_close_to_tell": 1}, "mean_difference": -0.329, "mean_absolute_difference_as_percent_of_the_mean_size": 5.9, "mean_absolute_difference_in_changes_between_members_as_percent_of_their_mean_size": 5.7}, "LDA against r²SCAN+rVV10": {"on_each_member's_sign": {"agree": 7, "disagree": 0}, "on_each_pair's_order": {"agree": 20, "disagree": 0, "too_close_to_tell": 1}, "mean_difference": 0.229, "mean_absolute_difference_as_percent_of_the_mean_size": 4.1, "mean_absolute_difference_in_changes_between_members_as_percent_of_their_mean_size": 6.6}, "HSE06 against r²SCAN+rVV10": {"on_each_member's_sign": {"agree": 7, "disagree": 0}, "on_each_pair's_order": {"agree": 20, "disagree": 0, "too_close_to_tell": 1}, "mean_difference": -0.3, "mean_absolute_difference_as_percent_of_the_mean_size": 5.3, "mean_absolute_difference_in_changes_between_members_as_percent_of_their_mean_size": 9.5}}}, {"quantity": "the wurtzite phase's C33, in GPa", "methods_and_checks": ["DFT, for one domain at 0 K, from structures that the learned potential PET-MAD proposed. Each functional has its own relaxations. Against measurements, the stiffness of stress-free cells in r²SCAN+rVV10 had errors of −2 to +5% (5 values) in GaN."], "members": [{"member": "in quasi-random arrangement 1", "r²SCAN+rVV10": 269.0, "r²SCAN": 270.0, "PBEsol": 256.0, "LDA": 269.0, "HSE06": 273.0}, {"member": "in quasi-random arrangement 2", "r²SCAN+rVV10": 271.0, "r²SCAN": 271.0, "PBEsol": 258.0, "LDA": 271.0, "HSE06": 275.0}, {"member": "in quasi-random arrangement 3", "r²SCAN+rVV10": 268.0, "r²SCAN": 268.0, "PBEsol": 255.0, "LDA": 268.0, "HSE06": 272.0}, {"member": "in quasi-random arrangement 4", "r²SCAN+rVV10": 275.0, "r²SCAN": 275.0, "PBEsol": 262.0, "LDA": 276.0, "HSE06": 278.0}, {"member": "filling adjacent basal planes in turn", "r²SCAN+rVV10": 322.0, "r²SCAN": 320.0, "PBEsol": 304.0, "LDA": 324.0, "HSE06": 322.0}, {"member": "confined to every second basal plane", "r²SCAN+rVV10": 292.0, "r²SCAN": 291.0, "PBEsol": 277.0, "LDA": 294.0, "HSE06": 294.0}, {"member": "filling whole columns along c", "r²SCAN+rVV10": 286.0, "r²SCAN": 284.0, "PBEsol": 271.0, "LDA": 287.0, "HSE06": 287.0}], "agreement": {"margin": 1.5, "all methods": {"on_each_member's_sign": {"agree": 7, "disagree": 0}, "on_each_pair's_order": {"agree": 19, "disagree": 0, "too_close_to_tell": 2}}, "r²SCAN against r²SCAN+rVV10": {"on_each_member's_sign": {"agree": 7, "disagree": 0}, "on_each_pair's_order": {"agree": 19, "disagree": 0, "too_close_to_tell": 2}, "mean_difference": -0.571, "mean_absolute_difference_as_percent_of_the_mean_size": 0.3, "mean_absolute_difference_in_changes_between_members_as_percent_of_their_mean_size": 6.3}, "PBEsol against r²SCAN+rVV10": {"on_each_member's_sign": {"agree": 7, "disagree": 0}, "on_each_pair's_order": {"agree": 20, "disagree": 0, "too_close_to_tell": 1}, "mean_difference": -14.3, "mean_absolute_difference_as_percent_of_the_mean_size": 5.0, "mean_absolute_difference_in_changes_between_members_as_percent_of_their_mean_size": 9.4}, "LDA against r²SCAN+rVV10": {"on_each_member's_sign": {"agree": 7, "disagree": 0}, "on_each_pair's_order": {"agree": 20, "disagree": 0, "too_close_to_tell": 1}, "mean_difference": 0.857, "mean_absolute_difference_as_percent_of_the_mean_size": 0.3, "mean_absolute_difference_in_changes_between_members_as_percent_of_their_mean_size": 4.9}, "HSE06 against r²SCAN+rVV10": {"on_each_member's_sign": {"agree": 7, "disagree": 0}, "on_each_pair's_order": {"agree": 20, "disagree": 0, "too_close_to_tell": 1}, "mean_difference": 2.57, "mean_absolute_difference_as_percent_of_the_mean_size": 0.9, "mean_absolute_difference_in_changes_between_members_as_percent_of_their_mean_size": 9.0}}}]}